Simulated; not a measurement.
{"formula": "Rb5AuP2", "space_group": "P6_3/mmc", "property": "orbital make-up of the electronic states", "method": {"name": "r²SCAN+rVV10, with Löwdin's projections of the states", "program": "our DFT code", "known_error": "In our tests on 61 crystals, our DFT code and VASP agreed within 0.05 eV on a centre and 1 point on a share nine times in ten, but another choice of orbitals often changes a share by 10 to 60% of itself, and typically moves a centre by 0.1 eV, or by 0.3 for an early metal's d and 0.7 for a metal's p."}, "notes": ["Our DFT code projects the states on free atoms' orbitals, made orthogonal by Löwdin's method, and our own script averages over energy, so counts and shares are approximate.", "A shell's centre is the mean energy of the middle 80% of its filled states, over all its element's atoms, and its marks are the means around their 10% and 90% points. Its count includes its share of the bonds, so a formally empty shell has one too.", "Energies are from the valence-band top, and states are counted down to −12 eV, or −17 for Rb 4p and P 3p. A shell may have gaps between its marks, so its centre is a mean and needn't be a level. Weight in a distant band can pull a mark far out, and the centre too.", "The shares of the highest filled and the lowest empty state are means over any states that are degenerate with them. Those within 0.3 eV can differ, since a flatter band nearby can outweigh that state.", "These states are calculated without spin–orbit coupling, which would split Au 5d and Rb 4p."], "caution": "Some of these results are doubtful; see the notes after them.", "structure": {"cell": {"a": 5.849, "c": 19.136}, "sites": [["Rb", "2c", "1/3", "2/3", 0.25], ["Rb", "4e", 0, 0, 0.1492], ["Rb", "4f", "1/3", "2/3", 0.0489], ["Au", "2d", "1/3", "2/3", 0.75], ["P", "4f", "1/3", "2/3", 0.625]], "relaxed_in": "r²SCAN+rVV10", "starting_structure": "a calculated one, made by putting other elements into a structure from the Materials Project or the Crystallography Open Database and relaxing it with the learned potential PET-OMat"}, "values": {"filled_shells": {"Rb 4p": {"electrons_per_atom": 6.0, "centre_eV": -12.56, "lower_mark_eV": -13.0, "upper_mark_eV": -12.2}, "Au 5d": {"electrons_per_atom": 9.7, "centre_eV": -4.14, "lower_mark_eV": -4.5, "upper_mark_eV": -3.4}, "P 3p": {"electrons_per_atom": 4.6, "centre_eV": -1.14, "lower_mark_eV": -3.7, "upper_mark_eV": -0.2}}, "shares_within_0.3_eV_of_the_valence_band_top_percent": {"P 3p": 80, "Au 5d": 9, "the rest": 11}, "shares_within_0.3_eV_of_the_conduction_band_bottom_percent": {"P 3p": 8, "Au 5d": 3, "the rest": 89}, "shares_of_the_highest_filled_state_percent": {"P 3p": 85, "Au 5d": 9, "the rest": 6}, "shares_of_the_lowest_empty_state_percent": {"Au 5d": 4, "the rest": 96}}, "ground_state": {"method": "r²SCAN+rVV10", "program": "our DFT code", "energy_above_hull_meV_per_atom": 0, "magnetic_order": "none"}, "notes_on_the_results": {"notes": ["The highest energy at which Rb 4p holds most of the states is −12.19 eV, and the next band begins 2.45 eV above that.", "The rest of the states lies in shells that aren't named, such as most elements' outer s, or in no orbital, as between the atoms. At the conduction-band bottom it is so large that the named shells are a poor description. Most metals' empty p shells aren't projected on, so their neighbours' counts and shares take in part of that weight.", "The remaining notes are on the crystal's structure and ground state.", "In r²SCAN+rVV10, a gap as narrow as this crystal's is often half the real one, or less."]}, "run_times": {"this_property": ["Our DFT code, r²SCAN+rVV10 single point with density of states (16 atoms, 108 k-points, 363-point k-mesh for the density of states): 17 s on 16 vCPUs (AMD EPYC)."]}}